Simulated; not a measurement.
{"formula": "CuMnS2", "space_group": "R3m", "property": "relaxed structure and formation energy", "method": {"name": "r²SCAN", "program": "dft", "known_error": "On magnetic metals in our tests, it missed measured formation enthalpies by 0.08 eV per atom and volumes by 2% on average. Its competing phases and elements may have used any of our builds. Put on one zero, their energies agreed within 0.13 meV per atom in nine of ten, but about one magnetic run in fifty ended in another state."}, "notes": ["A learned potential took the relaxation's first steps, and DFT finished it. No distortion of lower symmetry was looked for, except any that an order of spins or orbitals brings, so the crystal may be unstable against one.", "The hull is built from a list of measured and predicted phases of these elements, in the same method. Most of those were relaxed by a learned potential and then loosely by DFT, which in a few left the potential's cell as it was.", "In our tests the cohesive energies of 22 transition metals missed by 0.4 eV per atom on average, and a compound carries its elements' errors in proportion.", "The states at the Fermi level are averaged over about 0.1 eV.", "A label such as S1 counts that element's sites, in the structure's order.", "The formation energy is relative to fcc Cu, antiferromagnetic δ-Mn (lower in r²SCAN than its usual form) and orthorhombic S₈.", "Without a U, r²SCAN can turn an insulating sulfide or selenide with moments into a metal, as r²SCAN did GaV₄S₈ in our tests, though most such metals had no gap in HSE06 either.", "r²SCAN can give a metal moments that are too large, or that the real one lacks, and can choose the wrong order."], "caution": "Some of these results are doubtful; see the notes after them.", "structure": {"cell": {"a": 3.763, "c": 18.498}, "sites": [["Cu", "3a", 0, 0, 0], ["Mn", "3a", 0, 0, 0.4931], ["S", "3a", 0, 0, 0.3675], ["S", "3a", 0, 0, 0.875]], "relaxed_in": "r²SCAN", "before_relaxation": {"source": "a calculated one from the Alexandria database", "space_group": "R3m", "cell": {"a": 3.801, "c": 18.244}, "sites": [["Cu", "3a", 0, 0, 0], ["Mn", "3a", 0, 0, 0.4914], ["S", "3a", 0, 0, 0.3677], ["S", "3a", 0, 0, 0.873]]}}, "values": {"formation_energy_eV_per_atom": -0.679, "energy_above_hull_meV_per_atom": 30, "cohesive_energy_eV_per_atom": 3.94, "band_gap_eV": 0.0, "states_at_fermi_level_per_eV_per_atom": 0.54, "unenhanced_sommerfeld_coefficient_mJ_per_K2_per_mol_of_atoms": 1.28, "density_g_per_cm3": 4.01, "volume_Å3_per_atom": 18.91, "magnetic_order": "antiferromagnetic", "kind_of_order_is_decided_in_this_method": true, "net_moment_μB_per_formula_unit": 0.0, "dimensions_of_bonding": 3, "is_polar": true, "nearest_neighbours_Å": {"Cu–S": 2.26, "Mn–S": 2.32}, "neighbours": {"Cu": "4 S (3 at 2.26 and 1 at 2.31 Å) [CuS₄ tetrahedron, angles 106 to 113°]", "Mn": "4 S (1 at 2.32 and 3 at 2.35 Å) [MnS₄ tetrahedron, angles 106 to 112°]", "S1": "3 Cu at 2.26 Å and 1 Mn at 2.32 Å", "S2": "1 Cu at 2.31 Å and 3 Mn at 2.35 Å"}, "shortest_distances_of_other_pairs_Å": {"Cu–Mn": 3.67, "Cu–Cu": 3.76, "Mn–Mn": 3.76}, "lowest_mixture_of_other_formulas": [{"formula": "CuMn2S4", "space_group": "Fd-3m", "share_of_atoms": 0.438, "formation_energy_eV_per_atom": -0.788, "structure_is_by_analogy": true}, {"formula": "Cu3S2", "space_group": "P-42_1m", "share_of_atoms": 0.312, "formation_energy_eV_per_atom": -0.267, "structure_is_by_analogy": true}, {"formula": "MnS", "space_group": "F-43m", "share_of_atoms": 0.25, "formation_energy_eV_per_atom": -1.12, "structure_is_from": "the Materials Project"}], "energy_above_that_mixture_meV_per_atom": 30}, "notes_on_the_results": {"notes": ["Through its 4 S, Cu shares corners with 6 Cu (Cu–S–Cu 113°) and 6 Mn. Through its 4 S, Mn shares corners with 6 Cu and 6 Mn (Mn–S–Mn 106°).", "Another structure of this formula, one from OQMD in space group I-42d, lies 16 meV per atom below the crystal. That structure has a formation energy of −0.695 eV per atom and 18.9 Å³ per atom, and is listed with 8 atoms in its primitive cell. On its own mesh of k-points, that structure's gap is zero in r²SCAN (a full calculation may find another magnetic order, and a gap that differs by about 1 eV).", "The MnS in the mixture lies 45 meV per atom below its usual form, which is in space group Fm-3m (COD 9008675).", "In its magnetic order, a distortion strains the crystal by up to 0.4% and shifts atoms by up to 0.01 Å, which is averaged out in the structure that is given."]}, "run_times": {"relaxation_and_ground_state": ["The learned potential PET-OMat, first guess at the structure, which DFT may not use (4 atoms): 8 s on 4 vCPUs (Intel Xeon).", "r²SCAN single point, 5 runs (spin-polarised): from 9 s (4 atoms, 108 k-points) to 30 s (4 atoms, 1,600 k-points, light settings) on 4 vCPUs (Intel Xeon), summing to 1.8 min.", "r²SCAN single point, 7 runs (spin-polarised): from 12 s (8 atoms, 392 k-points, light settings) to 57 s (16 atoms, 400 k-points, light settings) on 16 vCPUs (Intel Xeon), summing to 3.5 min.", "r²SCAN relaxation (4 atoms, 500 k-points, spin-polarised, 6 steps): 31 s on 4 vCPUs (Intel Xeon).", "r²SCAN relaxation, 4 runs (spin-polarised): from 13 s (8 atoms, 250 k-points, 4 steps) to 43 s (8 atoms, 616 k-points, 5 steps) on 16 vCPUs (Intel Xeon), summing to 1.7 min.", "r²SCAN single point with band energies (8 atoms, 616 k-points, bands at 414 k-points, spin-polarised): 80 s on 16 vCPUs (Intel Xeon).", "Together these used 1.9 vCPU-hours."]}}